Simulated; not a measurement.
{"formula": "NiPuF6", "space_group": "R-3", "property": "electric field gradients and quadrupole couplings", "method": {"name": "r²SCAN+U (U = 2.4 eV on Ni and 1 eV on Pu)", "program": "our DFT code", "known_error": "In our tests on 74 crystals, none a known magnet or with a U, 83 quadrupole couplings lay typically 10% from the measured ones, but small ones can be far off, and in four salts with nearly degenerate d orbitals Fe's Mössbauer splittings were mostly 1.6 to 3 times too large."}, "notes": ["The gradients are for atoms at rest. Vzz is the tensor's principal value of largest size. A coupling is the size of eQVzz/h, for the isotope's tabulated quadrupole moment Q (Stone, IAEA, INDC(NDS)-0833, 2021).", "Spin–orbit coupling is left out, which can move the gradients at and beside Pu. In our tests it moved some heavy elements' by next to nothing, and Bi's in Bi₂Se₃ by over half.", "The gradient at Ni is less sure than the known error says. In our repeats of gradients over 0.3 × 10²¹ V/m² that passed our other checks, our DFT code's and VASP's sizes differed by over a quarter at 17 of 48 sites of Ni and 12 of 44 of Ir, against 4% of all others.", "The gradients are those of the magnetic state, whose order, uneven filling of the orbitals or slight distortion can give a site a gradient or an asymmetry that the structure's symmetry forbids. Where it makes a site's atoms differ, the largest is given. An NQR line leaves out the hyperfine field of that order, which would split it.", "The remaining notes are on the crystal's structure and ground state.", "In our tests on five chlorides and bromides, the gap in r²SCAN with a U was up to 1.5 eV too narrow. We have tested no fluoride, whose gap may be several eV too narrow.", "r²SCAN+U can choose the wrong magnetic order, or give one to a crystal that really has none."], "caution": "The crystal's structure or ground state is in some doubt; see the notes after the results.", "values": {"sites": {"Ni": {"Vzz_1e21_V_per_m2": -0.28, "asymmetry": 0.0, "Vzz_axis": "along c", "isotope": "61Ni", "quadrupole_coupling_size_MHz": 1.1, "highest_NQR_line_MHz": 0.549}, "Pu": {"Vzz_1e21_V_per_m2": null}, "F": {"Vzz_1e21_V_per_m2": 7.39, "asymmetry": 0.29}}}, "structure": {"cell": {"a": 5.201, "c": 15.064}, "sites": [["Ni", "3a", 0, 0, 0], ["Pu", "3b", 0, 0, 0.5], ["F", "18f", 0.0145, 0.3703, 0.7456]], "relaxed_in": "r²SCAN+U (U = 2.4 eV on Ni and 1 eV on Pu)", "starting_structure": "a calculated one from the Alexandria database"}, "ground_state": {"method": "r²SCAN+U", "program": "our DFT code", "energy_above_hull_meV_per_atom": 61, "magnetic_order": "ferrimagnetic"}, "notes_on_the_results": {"notes": ["In 10²¹ V/m², Vzz comes out as −42.5 (asymmetry 0.00) at Pu. That isn't given as a value, since the f shell may be partly filled, and this calculation can't be relied on for which of its orbitals are filled.", "By Löwdin's projections, Ni's d orbitals hold 8.17 electrons, and dxy + dx²−y² − (dxz + dyz)/2 − dz² is +0.02, with z along the axis of Vzz. These counts move charge from anions to cations, so they compare only between sites with like neighbours, and to about 0.03 electron. A positive imbalance makes Vzz more positive, but uneven p orbitals, which aren't counted, often outweigh it.", "The remaining notes are on the crystal's structure and ground state.", "The ground state's moments on plutonium are the spins alone, without the orbital moments that spin–orbit coupling brings. The real moments on plutonium, and their order, may be quite different, or they may vanish.", "The electrons with a U may settle in several states, and this is the lowest that a search found in this cell."]}, "run_times": {"this_property": ["Our DFT code, r²SCAN+U single point with electric field gradients (8 atoms, 400 k-points, spin-polarised): 2.0 min on 4 vCPUs (Intel Xeon).", "Our DFT code, r²SCAN+U single point (8 atoms, 400 k-points, spin-polarised): 2.3 min on 4 vCPUs (Intel Xeon).", "Together these used 17 vCPU-minutes."]}}